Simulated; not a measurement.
{"formula": "Ru2ZnGa2", "space_group": "P4/mbm", "property": "Bader charges", "method": {"name": "r²SCAN, with Bader's analysis of the density", "program": "our DFT code", "known_error": "In our tests on over 100 crystals, our DFT code's and VASP's mean charges of an element differed by 0.01 e in the median, and by about 0.3 e at most, in perchlorates, where our DFT code's match a calculation with all the electrons."}, "notes": ["A Bader charge is not an oxidation state: in a salt it's usually smaller, and in an alloy it also counts how the atoms share the space.", "Our own script averages the atoms' charges, and gives any maximum of the density on a bond between two like atoms of a non-metal or metalloid to those atoms.", "Electrons between the atoms, as in an electride, count as an atom's unless the density has a maximum there."], "caution": "The crystal's structure or ground state is in some doubt; see the notes after the results.", "structure": {"cell": {"a": 6.688, "c": 3.25}, "sites": [["Ru", "4g", 0.1514, 0.6514, 0], ["Zn", "2a", 0, 0, 0], ["Ga", "4h", 0.3523, 0.8523, 0.5]], "relaxed_in": "r²SCAN", "starting_structure": "a calculated one from the Alexandria database"}, "values": {"mean_charges_e": {"Ru": -0.58, "Zn": 0.32, "Ga": 0.42}, "mean_basin_volumes_Å3": {"Ru": 17.2, "Zn": 13.3, "Ga": 12.5}}, "ground_state": {"method": "r²SCAN", "program": "our DFT code", "energy_above_hull_meV_per_atom": 46, "magnetic_order": "none"}, "notes_on_the_results": {"notes": ["The remaining notes are on the crystal's structure and ground state.", "The ground state's bands, in r²SCAN, touch or overlap only slightly, and that functional can close a real gap."]}, "run_times": {"this_property": ["Our DFT code, r²SCAN single point with Bader charges (10 atoms, 648 k-points): 34 s on 4 vCPUs (AMD EPYC)."]}}